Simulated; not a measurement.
{"formula": "Y6Mg23Zn", "space_group": "Fm-3m", "property": "orbital make-up of the electronic states", "method": {"name": "r²SCAN, with Löwdin's projections of the states", "program": "our DFT code", "known_error": "In our tests on 61 crystals, our DFT code and VASP agreed within 0.05 eV on a centre and 1 point on a share nine times in ten, but another choice of orbitals often changes a share by 10 to 60% of itself, and typically moves a centre by 0.1 eV, or by 0.3 for an early metal's d and 0.7 for a metal's p."}, "notes": ["Our DFT code projects the states on free atoms' orbitals, made orthogonal by Löwdin's method, and our own script averages over energy, so counts and shares are approximate.", "A shell's centre is the mean energy of the middle 80% of its filled states, over all its element's atoms, and its marks are the means around their 10% and 90% points. Its count includes its share of the bonds, so a formally empty shell has one too.", "In our tests against measurement (in arXiv:1505.05245 and arXiv:2007.11150), r²SCAN put the d states of Zn and Cd 1.6 to 3.2 eV too high.", "Energies are from the Fermi level, and states are counted down to −17 eV. A shell may have gaps between its marks, so its centre is a mean and needn't be a level. Weight in a distant band can pull a mark far out, and the centre too.", "Densities of states are of both spins, and are converged to about 5%, except beside narrow peaks and in dips. Those at the Fermi level are averaged over about 0.1 eV, so beside a steep edge they take in its tail.", "The d shell of Y is wide enough to take in part of the neighbours' states, so its weight in the filled states and at the Fermi level can be too high."], "caution": "Some of these results are doubtful; see the notes after them.", "values": {"filled_shells": {"Y 4d": {"electrons_per_atom": 2.6, "centre_eV": -1.1, "lower_mark_eV": -3.3, "upper_mark_eV": -0.1}, "Zn 3d": {"electrons_per_atom": 9.9, "centre_eV": -7.12, "lower_mark_eV": -7.2, "upper_mark_eV": -7.1}}, "states_at_the_fermi_level_per_eV_per_atom": 0.62, "mean_states_per_eV_per_atom_in_ranges_from_the_fermi_level": {"−1.5 to 0 eV": 0.58, "−0.3 to 0 eV": 0.77, "0 to 0.3 eV": 0.56, "0 to 1.5 eV": 0.52}, "shares_at_the_fermi_level_percent": {"Y 4d": 52, "the rest": 48}, "states_at_the_fermi_level_per_eV_per_atom_of_its_element": {"Y 4d": 1.63, "Zn 3d": 0.019}}, "structure": {"cell": {"a": 14.314}, "sites": [["Y", "24e", 0.2982, 0, 0], ["Mg", "4a", 0, 0, 0], ["Mg", "24d", 0, 0.25, 0.25], ["Mg", "32f", 0.1213, 0.1213, 0.1213], ["Mg", "32f", 0.332, 0.332, 0.332], ["Zn", "4b", 0.5, 0.5, 0.5]], "relaxed_in": "r²SCAN", "starting_structure": "a guess, made by putting other elements into another crystal's structure, and relaxing or resizing it with learned potentials"}, "ground_state": {"method": "r²SCAN", "program": "our DFT code", "energy_above_hull_meV_per_atom": 6, "magnetic_order": "none"}, "notes_on_the_results": {"notes": ["Within 1.5 eV of the Fermi level the density of states, per eV and atom and averaged over about 0.1 eV, is highest (0.84) at −0.15 eV. It stays above half of that from −1.33 to +0.58 eV. Within 1.5 eV of the Fermi level it is lowest (0.39) at +0.70 eV.", "The rest of the states lies in shells that aren't named, such as most elements' outer s, or in no orbital, as between the atoms. At the Fermi level it is so large that the named shells are a poor description. Most metals' empty p shells aren't projected on, so their neighbours' counts and shares take in part of that weight."]}, "run_times": {"this_property": ["Our DFT code, r²SCAN single point with density of states (30 atoms, 5×5×5 k-mesh, 8×8×8 k-mesh for the density of states): 45 s on 16 vCPUs (Intel Xeon)."]}}